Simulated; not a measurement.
{"material": "Pm-3m Sc₃InN(110) on I4/mmm Hf₃Te₂(001)", "family": "joints between two conductors", "design": {"substrate": "Hf3Te2", "film": "Sc3InN", "fit": 1}, "method": "One abrupt interface between two stoichiometric slabs in vacuum, at 0 K, with the film strained to the substrate. Indices are on the axes of each space group's standard setting. Each crystal was relaxed beforehand in r²SCAN+rVV10 in VASP. The learned potential PET-MAD ranked its faces and endings, and with D3 chose the arrangement, and but for magnetic metals and some other magnets set the film's thinning and inner displacements and each slab's far face, which DFT holds as they are. r²SCAN+rVV10 in our DFT code (PAW, 480 eV, dipole correction) relaxed up to 6 Å on each side of the interface, and the same atoms of each slab alone, for up to three pairs of endings. The values are those of the pair with the highest work of separation less the cost of its two cuts, which is the potential's less what the bare slabs gain in DFT.", "check_against_measurements": {"summary": "The works were compared with published values for 30 pairs. The 6 pairs of solid elements, whose values rest on estimated surface energies, were 0.27 J/m² off (root mean square), but the 24 of a metal on a carbide, nitride or boride, mostly measured as liquid drops and then raised by 28% (the median by which the solid metals' calculated surface energies exceed their liquids' measured surface tensions), were 1.3 J/m² too high on average, and their differences hardly beat predicting none (1.15 against 1.26 J/m²). The work functions of 41 faces, nearly all of elements, were 0.31 eV off, and 0.11 eV too low on average. Works between other compounds, and the distance, are unchecked. About a fifth of the library was added after this comparison: most of its magnets, ordered alloys and semimetals, every crystal of over 24 atoms, and those with Pr, Nd or a noble gas.", "properties": {"work of separation": {"bar": "missed, with an error in a change of 1.18 J/m², against a bar of 0.45 and 1.44 for predicting no change", "least_change_taken_as_resolved": "1.45 J/m²"}, "contact potential": {"bar": "missed, with an error in a change of 0.41 eV, against a bar of 0.30 and 0.82 for predicting no change", "least_change_taken_as_resolved": "0.45 eV"}}}, "warnings": ["Nothing tests how far the two crystals would react in time, or whether this interface could be grown. Other faces, endings or oxygen contents can give very different values."], "substrate": {"formula": "Hf3Te2", "space_group": "I4/mmm", "lattice_lengths_A": [3.68, 3.68, 18.276], "face": "(001)", "cells_in_the_ending": 1, "outer_planes_before_relaxing": "Te, Hf at 1.3 Å", "on_the_relaxed_bare_face": "each element's outermost atom lies at a depth of 0.0 Å for Te and 1.3 Å for Hf", "bare_work_function_eV": 4.04}, "film": {"formula": "Sc3InN", "space_group": "Pm-3m", "lattice_lengths_A": [4.453, 4.453, 4.453], "face": "(110)", "cells_in_the_ending": 1, "outer_planes_before_relaxing": "Sc, ScInN at 1.6 Å (the cut goes through a plane of Sc₂, and leaves it partly filled, with Sc)", "on_the_relaxed_bare_face": "each element's outermost atom lies at a depth of 0.0 Å for Sc, 1.4 Å for N and 1.4 Å for In", "note": "The lattice lengths are the unstrained crystal's, and the bare levels the strained film's.", "bare_work_function_eV": 2.88}, "fit": "3 cells of Sc₃InN(110) on 6 of Hf₃Te₂(001), with [1-11] along [010], in 81.3 Å² and 120 atoms; the film is strained by +1.2% and −4.6% in the plane and +1.1% along its normal", "values": {"work_of_separation_J_per_m2": 1.25, "shortest_distance_across_A": 2.81, "contact_potential_eV": -1.16}, "standard_errors": {}, "definitions": {"work_of_separation_J_per_m2": "The energy to part the interface into two relaxed slabs, with the film still strained.", "shortest_distance_across_A": "The shortest distance between an atom of the substrate and one of the film.", "contact_potential_eV": "The film's work function less the substrate's, on the bare faces that join."}, "search": ["the learned potential PET-MAD, with D3's dispersion, relaxed 32 placings, and has a work of separation of 1.31 J/m² for this one", "Hf₃Te₂ ends, before relaxing and in one cell of its face, in Te, Hf at 1.3 Å", "Sc₃InN ends, before relaxing and in one cell of its face, in Sc, ScInN at 1.6 Å (the cut goes through a plane of Sc₂, and leaves it partly filled, with Sc)"], "other_endings": [], "bonding": "shortest distance across 2.81 Å (Sc–Te, the film's atom first); contacts within 1.17 times their covalent radii and 0.7 Å of both atoms' shortest: Sc–Te 13.5 per nm² at 2.81–3.47 Å, Sc–Hf 2.5 per nm² at 3.38–3.47 Å", "structure": {"cell_A": [[7.36, 0.0, 0.0], [0.0, 11.04, 0.0], [0.0, 0.0, 43.2]], "symbols": "Te Hf Hf Hf Te Te Hf Hf Hf Te Te Hf Hf Hf Te Te Hf Hf Hf Te Te Hf Hf Hf Te Te Hf Hf Hf Te Te Hf Hf Hf Te Te Hf Hf Hf Te Te Hf Hf Hf Te Te Hf Hf Hf Te Te Hf Hf Hf Te Te Hf Hf Hf Te Sc Sc In N Sc Sc Sc In N Sc Sc Sc In N Sc Sc Sc In N Sc Sc Sc In N Sc Sc Sc In N Sc Sc Sc In N Sc Sc Sc In N Sc Sc Sc In N Sc Sc Sc In N Sc Sc Sc In N Sc Sc Sc In N Sc", "substrate_atoms": 60, "positions_from_the_learned_potential_A": [[1.84, 1.84, 6.95], [0.0, 11.04, 8.27], [1.84, 1.84, 9.95], [0.0, 0.0, 11.65], [1.84, 1.84, 12.97], [0.0, 0.0, 16.05], [1.84, 1.84, 17.37], [0.01, 0.03, 19.05], [1.85, 1.86, 20.76], [3.67, 3.72, 22.13], [1.84, 5.52, 6.95], [0.0, 3.68, 8.27], [1.84, 5.52, 9.95], [0.0, 3.68, 11.65], [1.84, 5.52, 12.97], [0.0, 3.68, 16.05], [1.84, 5.52, 17.37], [7.34, 3.65, 19.07], [1.81, 5.48, 20.64], [3.65, 7.28, 21.94], [1.84, 9.2, 6.95], [0.0, 7.36, 8.27], [1.84, 9.2, 9.95], [0.0, 7.36, 11.65], [1.84, 9.2, 12.97], [0.0, 7.36, 16.05], [1.84, 9.2, 17.37], [0.01, 7.37, 19.07], [1.86, 9.2, 20.68], [3.73, 0.03, 22.18], [5.53, 1.84, 6.95], [3.68, 11.04, 8.27], [5.52, 1.84, 9.95], [3.68, 0.0, 11.65], [5.52, 1.84, 12.97], [3.68, 0.0, 16.05], [5.52, 1.84, 17.37], [3.67, 0.03, 19.09], [5.52, 1.83, 20.72], [7.29, 3.7, 22.13], [5.53, 5.52, 6.95], [3.68, 3.68, 8.27], [5.52, 5.52, 9.95], [3.68, 3.68, 11.65], [5.52, 5.52, 12.97], [3.68, 3.68, 16.05], [5.52, 5.52, 17.37], [3.68, 3.65, 19.08], [5.53, 5.51, 20.67], [0.03, 7.36, 22.12], [5.53, 9.2, 6.95], [3.68, 7.36, 8.27], [5.52, 9.2, 9.95], [3.68, 7.36, 11.65], [5.52, 9.2, 12.97], [3.68, 7.36, 16.05], [5.52, 9.2, 17.37], [3.68, 7.37, 19.02], [5.51, 9.2, 20.67], [0.05, 10.98, 22.01], [1.47, 10.78, 36.25], [6.1, 10.03, 35.11], [1.24, 8.21, 34.86], [0.16, 0.7, 34.97], [3.71, 9.12, 33.54], [1.24, 10.93, 33.28], [1.33, 8.12, 31.8], [6.19, 9.96, 31.81], [2.55, 9.96, 31.8], [1.32, 10.87, 30.23], [3.78, 9.03, 30.23], [6.23, 9.96, 28.67], [1.28, 8.12, 28.65], [0.09, 0.77, 28.66], [3.66, 9.08, 27.16], [1.26, 10.95, 26.91], [1.12, 8.22, 25.14], [6.13, 10.08, 25.68], [2.58, 9.89, 25.48], [4.0, 8.92, 24.2], [3.92, 3.42, 36.25], [1.19, 2.67, 35.11], [3.69, 0.85, 34.86], [2.62, 4.38, 34.97], [6.16, 1.76, 33.54], [3.7, 3.57, 33.28], [3.78, 0.76, 31.8], [1.29, 2.6, 31.81], [5.0, 2.6, 31.8], [3.78, 3.51, 30.23], [6.23, 1.67, 30.23], [1.33, 2.6, 28.67], [3.74, 0.77, 28.64], [2.54, 4.45, 28.66], [6.14, 1.75, 27.13], [3.74, 3.61, 26.9], [3.61, 0.86, 25.21], [1.25, 2.7, 25.69], [5.06, 2.55, 25.44], [6.45, 1.58, 24.14], [6.37, 7.1, 36.25], [3.65, 6.35, 35.11], [6.15, 4.53, 34.86], [5.07, 8.06, 34.97], [1.26, 5.44, 33.54], [6.15, 7.25, 33.28], [6.23, 4.44, 31.8], [3.74, 6.28, 31.81], [0.09, 6.28, 31.8], [6.23, 7.19, 30.23], [1.32, 5.35, 30.23], [3.78, 6.28, 28.68], [6.2, 4.45, 28.64], [4.99, 8.13, 28.66], [1.23, 5.39, 27.1], [6.18, 7.27, 26.89], [6.08, 4.56, 25.13], [3.68, 6.38, 25.68], [0.15, 6.19, 25.44], [1.61, 5.22, 24.07]], "relaxed_positions_A": [[1.84, 1.84, 6.95], [0.0, 11.04, 8.27], [1.84, 1.84, 9.95], [0.0, 0.0, 11.65], [1.84, 1.84, 12.97], [0.0, 0.0, 16.05], [1.84, 1.84, 17.37], [0.01, 0.01, 19.06], [1.84, 1.84, 20.75], [3.66, 3.71, 22.15], [1.84, 5.52, 6.95], [0.0, 3.68, 8.27], [1.84, 5.52, 9.95], [0.0, 3.68, 11.65], [1.84, 5.52, 12.97], [0.0, 3.68, 16.05], [1.84, 5.52, 17.37], [7.34, 3.65, 19.07], [1.8, 5.49, 20.65], [3.62, 7.26, 22.0], [1.84, 9.2, 6.95], [0.0, 7.36, 8.27], [1.84, 9.2, 9.95], [0.0, 7.36, 11.65], [1.84, 9.2, 12.97], [0.0, 7.36, 16.05], [1.84, 9.2, 17.37], [-0.01, 7.39, 19.08], [1.87, 9.2, 20.7], [3.74, 0.07, 22.22], [5.53, 1.84, 6.95], [3.68, 11.04, 8.27], [5.52, 1.84, 9.95], [3.68, 0.0, 11.65], [5.52, 1.84, 12.97], [3.68, 0.0, 16.05], [5.52, 1.84, 17.37], [3.68, 0.0, 19.09], [5.53, 1.83, 20.71], [7.29, 3.7, 22.15], [5.53, 5.52, 6.95], [3.68, 3.68, 8.27], [5.52, 5.52, 9.95], [3.68, 3.68, 11.65], [5.52, 5.52, 12.97], [3.68, 3.68, 16.05], [5.52, 5.52, 17.37], [3.68, 3.67, 19.08], [5.53, 5.52, 20.71], [0.05, 7.37, 22.18], [5.53, 9.2, 6.95], [3.68, 7.36, 8.27], [5.52, 9.2, 9.95], [3.68, 7.36, 11.65], [5.52, 9.2, 12.97], [3.68, 7.36, 16.05], [5.52, 9.2, 17.37], [3.7, 7.37, 19.05], [5.51, 9.2, 20.72], [0.06, 10.97, 22.06], [1.45, 10.79, 36.28], [6.08, 10.04, 35.14], [1.23, 8.22, 34.88], [0.15, 0.71, 35.0], [3.69, 9.13, 33.56], [1.23, 10.94, 33.31], [1.31, 8.13, 31.82], [6.18, 9.97, 31.83], [2.53, 9.97, 31.82], [1.31, 10.88, 30.25], [3.76, 9.04, 30.25], [6.21, 9.98, 28.68], [1.27, 8.12, 28.66], [0.08, 0.78, 28.68], [3.67, 9.06, 27.16], [1.25, 10.93, 26.96], [1.14, 8.18, 25.27], [6.15, 10.07, 25.66], [2.56, 9.89, 25.52], [3.95, 8.99, 24.19], [3.9, 3.43, 36.28], [1.18, 2.68, 35.14], [3.68, 0.86, 34.88], [2.6, 4.39, 35.0], [6.15, 1.77, 33.56], [3.68, 3.58, 33.31], [3.77, 0.77, 31.82], [1.27, 2.61, 31.83], [4.98, 2.61, 31.82], [3.76, 3.52, 30.25], [6.21, 1.68, 30.25], [1.32, 2.61, 28.68], [3.74, 0.77, 28.66], [2.53, 4.45, 28.68], [6.16, 1.73, 27.12], [3.72, 3.58, 26.94], [3.64, 0.83, 25.34], [1.26, 2.67, 25.63], [5.03, 2.56, 25.49], [6.35, 1.63, 24.08], [6.36, 7.11, 36.28], [3.63, 6.36, 35.14], [6.13, 4.54, 34.88], [5.05, 8.07, 35.0], [1.24, 5.45, 33.56], [6.14, 7.26, 33.31], [6.22, 4.45, 31.82], [3.72, 6.29, 31.83], [0.08, 6.29, 31.82], [6.22, 7.2, 30.25], [1.31, 5.36, 30.25], [3.77, 6.28, 28.69], [6.19, 4.45, 28.65], [4.99, 8.13, 28.68], [1.26, 5.39, 27.1], [6.18, 7.26, 26.96], [6.13, 4.54, 25.3], [3.72, 6.37, 25.67], [0.14, 6.21, 25.49], [1.59, 5.29, 24.02]], "largest_force_eV_per_A": 0.028}, "run_times": ["structure search with the learned potential PET-MAD and D3 (120 atoms): 179 s on 16 vCPUs (AMD EPYC).", "r²SCAN+rVV10 relaxation of a slab in our DFT code, 3 runs (60 to 120 atoms): 52 to 491 s each on 16 vCPUs (AMD EPYC).", "r²SCAN+rVV10 single point of a slab in our DFT code, 3 runs (60 to 120 atoms): 58 to 487 s each on 16 vCPUs (AMD EPYC)."]}